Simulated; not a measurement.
{"title": "The residual resistivity of HfN (rock salt) with H on sites of N, 12.0 for each 100 of all its sites, which is 24% of its N sites", "composition, at.%": {"Hf": 50.0, "N": 38.0, "H": 12.0}, "the perfect crystal": "HfN (rock salt), Fm-3m (225)", "series": ["The residual resistivity of HfN (rock salt) with H on sites of N", "The residual resistivity of HfN (rock salt) with defects, about 12 for each 100 of all the crystal's sites", "The residual resistivity of nitrides with H on sites of N, about 12 for each 100 of all the crystal's sites"], "method": "The Kubo–Greenwood formula, summed by our own script on the levels and velocities of plane-wave PAW DFT in VASP 6.6.1, in r²SCAN, PBEsol and LDA, all on structures that PBEsol relaxed at 520 eV on 2×2×2 k-points. Each method has one self-consistent run on each cell, on 8 other inequivalent k-points, at 400 eV, with a Gaussian smearing of 0.1 eV and the PBE PAW datasets H, N and Hf_pv. The runs have no spin, and no moments were tried. A periodic cell conducts perfectly by itself, so each one's conductivity, as a mean over directions, was summed with an added scattering rate η of 0.1 to 0.5 eV (a Lorentzian's half width), and fitted to 1/(ρ + aη) + cη. The result is the cells' mean ρ, and the extrapolation is our own. The atoms are at rest, so it leaves out phonons, as well as grain boundaries, surfaces, spin–orbit coupling and localisation beyond the cell.", "structures found by": "Three supercells of different shapes each had 104 Hf and 104 N sites. In each, 25 random N atoms were replaced by H. Each cell was shaken and relaxed on the learned potential PET-MAD, and PBEsol then relaxed its atoms and its cell. The disorder is frozen in, and wasn't annealed. We didn't calculate whether the crystal would hold so much, or would hold it in this form, so a real film may instead have other defects, clusters or a second phase.", "our tests": "We compared about 680 of our results with about 3 defects for each 100 sites, in PBEsol, with the dilute limit by another method and program, which they needn't match exactly. In hosts with ample carriers, about 530 defects with no spin gave a median of 0.99 times that limit, with four fifths between 0.78 and 1.22 times, and all between 0.3 and 2.5. Another 70 weak scatterers, whose limit is under 5 µΩ·cm, gave 0.8 to 2.3 times, and 34 that were run with spin 0.2 to 1.9. In semimetals and other hosts with few carriers, 46 gave 0.1 to 3.3 times. That leaves out the cases that we call unresolved and ten whose guests lay in another place, and no larger amount was compared. The functionals share these errors, so their spread is no bound on them.", "lab check": "This method narrowly passed its lab check on crystals. r²SCAN (or PBEsol, for three with moments) was off by a factor of 1.32 on average, where our limit for passing is 1.35, against the measured residual resistivities of 21 crystals with 2 to 26% of vacancies or solutes. It gave 0.6 to 1.3 times the measured value, but 3.5 times for one nitride whose perfect crystal is unstable. It put in the right order all ten pairs that differ only in amount, and whose measured values differ by over 20%. None had interstitials or exchanged atoms, and none was of NiAl, TiN, Ru, Mo, Rh or Ir.", "results": {"r²SCAN": {"the residual resistivity, in µΩ·cm": 156, "the same from each cell alone, µΩ·cm": [153, 144, 170], "the same from η of 0.2 to 0.6 eV, µΩ·cm": 157, "the same for the perfect crystal, which should give zero, µΩ·cm": 0.1, "states at the Fermi level, per eV and atom": 0.28, "the perfect crystal's states there": 0.28}, "PBEsol": {"the residual resistivity, in µΩ·cm": 150, "the same from each cell alone, µΩ·cm": [148, 136, 165], "the same from η of 0.2 to 0.6 eV, µΩ·cm": 150, "the same for the perfect crystal, which should give zero, µΩ·cm": 0.1, "states at the Fermi level, per eV and atom": 0.3, "the perfect crystal's states there": 0.29}, "LDA": {"the residual resistivity, in µΩ·cm": 150, "the same from each cell alone, µΩ·cm": [148, 136, 165], "the same from η of 0.2 to 0.6 eV, µΩ·cm": 150, "the same for the perfect crystal, which should give zero, µΩ·cm": 0.1, "states at the Fermi level, per eV and atom": 0.3, "the perfect crystal's states there": 0.29}}, "the methods' range, as % of their mean": 4, "the resistivity over the number of defects for each 100 of all the sites, µΩ·cm": {"r²SCAN": 13, "PBEsol": 12, "LDA": 12}, "the relaxed cells, in PBEsol": {"density, g/cm³": 13.9, "the perfect crystal's density, g/cm³": 14.1, "swelling over the perfect crystal with as many sites, % by volume (unsure by 0.5 points or more)": -0.1, "the largest principal strain of any cell against the perfect crystal, at equal volumes, % (unsure by up to 2 points)": 0.2, "rms move of the atoms from their sites, Å": 0.04, "shortest and typical distance from an atom of the first element to the nearest of the second, Å": {"H–H": [3.13, 3.18], "H–N": [3.09, 3.13], "H–Hf": [2.15, 2.21], "N–N": [3.09, 3.13], "N–Hf": [2.17, 2.21], "Hf–Hf": [3.07, 3.12]}}, "the first cell": {"vectors, Å": [[6.744, -8.987, 6.73], [-11.218, -6.73, -0.008], [4.487, -6.742, -11.211]], "atoms, Å": [["H", 9.0, -13.49, -2.27], ["H", 0.02, -17.96, -2.25], ["H", 0.05, -15.73, -4.57], ["H", 6.72, -11.23, -2.29], ["H", -2.27, -15.7, -2.27], ["H", -2.21, -17.97, 0.03], ["H", 2.22, -9.01, -4.49], ["H", 4.47, -6.75, -4.46], ["H", 0.02, -13.42, -2.22], ["H", 4.48, -11.22, -0.05], ["H", 4.5, -13.55, 2.25], ["H", 6.76, -11.2, 2.27], ["H", -2.22, -8.91, -4.49], ["H", 0.02, -8.96, -2.22], ["H", -6.78, -11.2, -2.24], ["H", 2.24, -11.21, 2.3], ["H", 0.05, -4.53, -2.22], ["H", 6.74, -17.99, -4.53], ["H", 9.01, -15.73, -4.5], ["H", -4.5, -6.7, -0.06], ["H", -8.99, -6.74, -0.02], ["H", -4.47, -8.99, 2.27], ["H", -2.26, -15.73, -6.69], ["H", -2.26, -13.46, -8.96], ["H", 0.02, -11.23, -8.92], ["N", -2.23, -17.99, -4.53], ["N", -2.28, -8.98, -8.94], ["N", 6.7, -15.72, -2.2], ["N", 2.27, -11.25, -6.73], ["N", 4.51, -9.0, -6.75], ["N", -4.49, -13.45, -6.73], ["N", 2.27, -13.46, -4.51], ["N", 4.51, -11.25, -4.5], ["N", -4.46, -15.72, -4.51], ["N", 2.27, -15.74, -2.21], ["N", 4.48, -13.5, -2.24], ["N", -4.5, -8.98, -6.72], ["N", 4.5, -15.71, 0.0], ["N", 6.75, -13.52, -0.01], ["N", -2.26, -11.24, -6.73], ["N", 0.0, -8.97, -6.73], ["N", 2.23, -6.74, -6.74], ["N", -6.7, -11.25, -6.72], ["N", -2.26, -13.44, -4.52], ["N", 0.0, -11.27, -4.51], ["N", -4.47, -11.23, -4.51], ["N", 2.26, -11.24, -2.25], ["N", 4.5, -8.96, -2.22], ["N", -4.45, -13.48, -2.24], ["N", 0.03, -15.72, 0.04], ["N", 2.25, -13.5, -0.02], ["N", -4.48, -15.68, 0.01], ["N", -4.49, -6.71, -4.49], ["N", -2.21, -15.69, 2.26], ["N", 0.01, -6.7, -4.51], ["N", 2.23, -4.51, -4.5], ["N", -6.72, -8.98, -4.49], ["N", -2.25, -11.26, -2.25], ["N", 2.24, -6.72, -2.22], ["N", -2.25, -13.46, 0.03], ["N", -0.02, -11.24, -0.02], ["N", 2.25, -8.96, -0.02], ["N", 4.49, -6.76, 0.01], ["N", -4.46, -11.25, -0.01], ["N", 0.01, -13.49, 2.24], ["N", 4.5, -8.95, 2.26], ["N", -4.47, -13.47, 2.25], ["N", -6.73, -6.72, -2.26], ["N", 2.25, -13.49, 4.5], ["N", 4.49, -11.22, 4.51], ["N", -4.49, -15.69, 4.49], ["N", -4.47, -9.0, -2.24], ["N", -2.25, -6.72, -2.23], ["N", -8.95, -8.97, -2.23], ["N", -2.22, -8.99, -0.02], ["N", 0.01, -6.73, 0.01], ["N", 2.26, -4.5, 0.01], ["N", -6.75, -9.0, -0.02], ["N", -2.22, -11.24, 2.24], ["N", -0.02, -8.97, 2.23], ["N", 2.24, -6.75, 2.24], ["N", -6.74, -11.25, 2.22], ["N", -2.22, -13.46, 4.47], ["N", -0.02, -11.25, 4.49], ["N", 2.23, -8.96, 4.46], ["N", 4.5, -6.72, 4.48], ["N", 0.02, -18.02, -6.72], ["N", -6.75, -4.48, -0.03], ["N", 0.02, -20.2, -4.5], ["N", -2.23, -4.48, -0.01], ["N", -0.02, -2.24, 0.02], ["N", -2.21, -6.73, 2.25], ["N", 0.01, -4.5, 2.24], ["N", -4.5, -15.75, -8.99], ["N", 2.27, -15.71, -6.73], ["N", 4.49, -13.48, -6.73], ["N", 6.73, -11.26, -6.73], ["N", 2.28, -17.99, -4.5], ["N", 4.47, -15.7, -4.49], ["N", 6.7, -13.47, -4.5], ["N", 2.27, -8.99, -8.92], ["N", 4.51, -6.75, -8.93], ["N", -4.49, -11.23, -8.95], ["N", 0.03, -13.44, -6.71], ["Hf", 6.76, -13.5, -6.7], ["Hf", 2.26, -20.2, -4.48], ["Hf", 4.48, -17.98, -4.48], ["Hf", 6.73, -15.69, -4.48], ["Hf", 8.97, -13.47, -4.51], ["Hf", 0.04, -13.47, -8.95], ["Hf", 2.26, -11.22, -8.99], ["Hf", 4.49, -8.97, -8.98], ["Hf", -2.22, -17.96, -6.73], ["Hf", 0.02, -15.73, -6.74], ["Hf", 2.22, -13.49, -6.74], ["Hf", 4.49, -11.21, -6.7], ["Hf", 0.0, -18.02, -4.51], ["Hf", 2.24, -15.72, -4.46], ["Hf", 4.5, -13.47, -4.47], ["Hf", 6.77, -11.23, -4.51], ["Hf", 0.01, -20.26, -2.25], ["Hf", 2.27, -17.98, -2.25], ["Hf", 4.49, -15.73, -2.25], ["Hf", 6.73, -13.51, -2.24], ["Hf", -4.5, -13.48, -8.95], ["Hf", -2.25, -11.18, -9.0], ["Hf", 0.02, -8.94, -8.94], ["Hf", 2.22, -6.8, -8.97], ["Hf", -4.5, -15.7, -6.74], ["Hf", -2.22, -13.44, -6.72], ["Hf", 0.01, -11.22, -6.7], ["Hf", 2.26, -8.99, -6.73], ["Hf", 4.47, -6.75, -6.75], ["Hf", -2.25, -15.74, -4.49], ["Hf", 0.0, -13.47, -4.52], ["Hf", 2.24, -11.26, -4.47], ["Hf", 4.56, -9.02, -4.48], ["Hf", -2.22, -17.95, -2.3], ["Hf", 0.02, -15.76, -2.17], ["Hf", 2.26, -13.48, -2.24], ["Hf", 4.46, -11.22, -2.29], ["Hf", 0.02, -17.98, 0.04], ["Hf", 2.24, -15.71, 0.01], ["Hf", 4.5, -13.48, -0.04], ["Hf", 6.76, -11.23, -0.02], ["Hf", -4.49, -11.24, -6.73], ["Hf", -2.25, -8.99, -6.76], ["Hf", 0.01, -6.72, -6.71], ["Hf", 2.24, -4.52, -6.68], ["Hf", -4.42, -13.49, -4.49], ["Hf", -2.23, -11.27, -4.49], ["Hf", -0.01, -8.99, -4.5], ["Hf", 2.21, -6.7, -4.45], ["Hf", -4.5, -15.7, -2.23], ["Hf", -2.24, -13.48, -2.24], ["Hf", 0.01, -11.22, -2.26], ["Hf", 2.28, -8.98, -2.23], ["Hf", 4.5, -6.77, -2.23], ["Hf", -2.23, -15.71, 0.04], ["Hf", 0.02, -13.48, 0.01], ["Hf", 2.21, -11.23, -0.06], ["Hf", 4.51, -8.99, 0.01], ["Hf", -2.23, -17.96, 2.31], ["Hf", 0.01, -15.73, 2.23], ["Hf", 2.24, -13.45, 2.23], ["Hf", 4.52, -11.2, 2.3], ["Hf", -6.73, -11.18, -4.52], ["Hf", -4.52, -8.98, -4.47], ["Hf", -2.24, -6.75, -4.45], ["Hf", 0.01, -4.48, -4.54], ["Hf", -4.44, -11.22, -2.25], ["Hf", -2.26, -8.98, -2.23], ["Hf", -0.02, -6.72, -2.26], ["Hf", 2.23, -4.47, -2.25], ["Hf", -4.47, -13.5, -0.02], ["Hf", -2.23, -11.21, -0.02], ["Hf", 0.01, -8.99, 0.02], ["Hf", 2.24, -6.75, -0.05], ["Hf", -4.46, -15.73, 2.22], ["Hf", -2.22, -13.47, 2.24], ["Hf", 0.0, -11.22, 2.23], ["Hf", 2.26, -9.0, 2.23], ["Hf", 4.5, -6.75, 2.24], ["Hf", -2.25, -15.74, 4.45], ["Hf", 0.04, -13.47, 4.52], ["Hf", 2.25, -11.21, 4.49], ["Hf", 4.48, -9.01, 4.46], ["Hf", -6.72, -8.93, -2.22], ["Hf", -4.46, -6.75, -2.27], ["Hf", -2.3, -4.47, -2.21], ["Hf", -0.01, -2.19, -2.2], ["Hf", -6.71, -11.2, 0.03], ["Hf", -4.48, -9.01, -0.04], ["Hf", -2.21, -6.74, -0.01], ["Hf", 0.0, -4.49, 0.01], ["Hf", -4.5, -11.21, 2.24], ["Hf", -2.23, -8.98, 2.22], ["Hf", -0.01, -6.76, 2.23], ["Hf", 2.27, -4.47, 2.24], ["Hf", -4.49, -13.48, 4.51], ["Hf", -2.25, -11.21, 4.49], ["Hf", 0.02, -9.01, 4.49], ["Hf", -8.97, -9.0, -0.02], ["Hf", -6.71, -6.74, -0.02], ["Hf", -4.49, -4.51, -0.02], ["Hf", -2.23, -2.28, -0.01], ["Hf", 11.21, -15.72, -4.46], ["Hf", -6.75, -9.0, 2.18]]}, "run_times": ["relaxations with the learned potential PET-MAD, and not DFT, 4 runs (208 atoms): 17 to 42 s each on 4 vCPUs (AMD EPYC, Intel Xeon).", "PBEsol relaxation, in VASP, 4 runs (208 atoms): 1,002 to 3,033 s each on 32 vCPUs (AMD EPYC, Intel Xeon).", "r²SCAN single point with optical matrix elements, in VASP, 6 runs (208 atoms): 1,180 to 2,805 s each on 32 vCPUs (AMD EPYC, Intel Xeon).", "PBEsol single point with optical matrix elements, in VASP, 6 runs (208 atoms): 1,221 to 2,910 s each on 32 vCPUs (AMD EPYC, Intel Xeon).", "LDA single point with optical matrix elements, in VASP, 6 runs (208 atoms): 1,172 to 2,238 s each on 32 vCPUs (AMD EPYC, Intel Xeon)."]}